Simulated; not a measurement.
{"formula": "TiTaCrMn", "space_group": "F-43m", "property": "relaxed structure and formation energy", "method": {"name": "r²SCAN", "program": "dft", "known_error": "On magnetic metals in our tests, it missed measured formation enthalpies by 0.08 eV per atom and volumes by 2% on average. Its competing phases and elements may have used any of our builds. Put on one zero, their energies agreed within 0.13 meV per atom in nine of ten, but about one magnetic run in fifty ended in another state."}, "notes": ["A learned potential took the relaxation's first steps, and DFT finished it. No distortion of lower symmetry was looked for, except any that an order of spins or orbitals brings, so the crystal may be unstable against one.", "The values with spin–orbit coupling rest on a further run, with no atom moved and the spins started along c. All the others leave it out.", "The hull is built from a list of measured and predicted phases of these elements, in the same method. Most of those were relaxed by a learned potential and then loosely by DFT, which in a few left the potential's cell as it was.", "In our tests the cohesive energies of 22 transition metals missed by 0.4 eV per atom on average, and a compound carries its elements' errors in proportion.", "The states at the Fermi level are averaged over about 0.1 eV.", "Our list of phases has no other structure of this formula, so none was compared.", "r²SCAN puts the magnetic metals Cr, Fe and Co too low in energy beside many of their compounds, so one that has been made can seem unstable, most of all where that element is among its competing phases. In our tests, the formation energies of CoSb, Co₂P, Zr₂Co, HfCo₂, FeGe, FeSi and Cr₃Si lay about 0.1 to 0.2 eV per atom above measured ones, but those of Pt's alloys with Cr or Fe (CrPt₃, FePt, FePt₃ and Fe₃Pt) lay about as far below.", "r²SCAN can give a metal moments that are too large, or that the real one lacks, and can choose the wrong order."], "structure": {"cell": {"a": 6.107}, "sites": [["Ti", "4a", 0, 0, 0], ["Ta", "4b", 0.5, 0.5, 0.5], ["Cr", "4c", 0.25, 0.25, 0.25], ["Mn", "4d", 0.75, 0.75, 0.75]], "relaxed_in": "r²SCAN", "before_relaxation": {"source": "a calculated one from the Alexandria database", "space_group": "F-43m", "cell": {"a": 6.084}, "sites": [["Ti", "4a", 0, 0, 0], ["Ta", "4b", 0.5, 0.5, 0.5], ["Cr", "4c", 0.25, 0.25, 0.25], ["Mn", "4d", 0.75, 0.75, 0.75]]}}, "values": {"formation_energy_eV_per_atom": -0.008, "energy_above_hull_meV_per_atom": 60, "cohesive_energy_eV_per_atom": 4.85, "band_gap_eV": 0.0, "states_at_fermi_level_per_eV_per_atom": 0.9, "unenhanced_sommerfeld_coefficient_mJ_per_K2_per_mol_of_atoms": 2.12, "density_g_per_cm3": 9.79, "volume_Å3_per_atom": 14.23, "magnetic_order": "ferromagnetic", "kind_of_order_is_decided_in_this_method": true, "net_moment_μB_per_formula_unit": 1.7, "formation_energy_with_spin_orbit_eV_per_atom": -0.013, "band_gap_with_spin_orbit_eV": 0.0, "states_at_fermi_level_with_spin_orbit_per_eV_per_atom": 0.9, "dimensions_of_bonding": 3, "is_polar": false, "nearest_neighbours_Å": {"Ta–Cr": 2.64, "Ti–Cr": 2.64, "Ti–Mn": 2.64}, "neighbours": {"Ti": "4 Cr at 2.64 Å, 4 Mn at 2.64 Å and 6 Ta at 3.05 Å", "Ta": "4 Cr at 2.64 Å, 4 Mn at 2.64 Å and 6 Ti at 3.05 Å", "Cr": "4 Ta at 2.64 Å, 4 Ti at 2.64 Å and 6 Mn at 3.05 Å", "Mn": "4 Ti at 2.64 Å, 4 Ta at 2.64 Å and 6 Cr at 3.05 Å"}, "lowest_mixture_of_other_formulas": [{"formula": "TiTa5Mn6", "space_group": "Cmmm", "share_of_atoms": 0.5, "formation_energy_eV_per_atom": -0.135, "structure_is_from": "Alexandria"}, {"formula": "Cr", "share_of_atoms": 0.25}, {"formula": "Ti", "share_of_atoms": 0.208}, {"formula": "Ta", "space_group": "P-42_1m", "share_of_atoms": 0.042, "formation_energy_eV_per_atom": -0.01, "lies_below_the_elements_reference": true, "structure_is_from": "the Materials Project"}], "energy_above_that_mixture_meV_per_atom": 60}, "notes_on_the_results": {"notes": ["The formation energy is relative to ω-Ti (lower in r²SCAN than its usual form), bcc Ta, antiferromagnetic bcc Cr and antiferromagnetic δ-Mn (lower in r²SCAN than its usual form)."]}, "run_times": {"relaxation_and_ground_state": ["The learned potential PET-OMat, first guess at the structure, which DFT may not use (4 atoms): 9 s on 4 vCPUs (AMD EPYC).", "r²SCAN single point, 3 runs (4 atoms, spin-polarised): from 11 s to 21 s (both of those: 8×8×8 k-mesh, light settings) on 4 vCPUs (Intel Xeon), summing to 46 s.", "r²SCAN relaxation, 2 runs (4 atoms, spin-polarised, 6 steps): 14 s (9×9×9 k-mesh) and 15 s (8×8×8 k-mesh) on 4 vCPUs (Intel Xeon).", "r²SCAN relaxation, 5 runs (spin-polarised): from 8 s (4 atoms, 16×16×16 k-mesh, 4 steps) to 19 s (16 atoms, 243 k-points, 5 steps) on 16 vCPUs, summing to 69 s.", "r²SCAN single point, 16 runs: from 5 s (4 atoms, 8×8×8 k-mesh, light settings) to 74 s (16 atoms, 128 k-points, spin-polarised, light settings) on 4 vCPUs (Intel Xeon), summing to 7.5 min.", "r²SCAN single point (16 atoms, 384 k-points, spin-polarised): 76 s on 16 vCPUs (Intel Xeon).", "r²SCAN single point with band energies (4 atoms, 16×16×16 k-mesh, bands at 132 k-points, spin-polarised): 32 s on 4 vCPUs (Intel Xeon).", "r²SCAN single point with density of states (4 atoms, 13×13×13 k-mesh, spin-polarised): 20 s on 4 vCPUs (Intel Xeon).", "r²SCAN+SOC single point with density of states (4 atoms, 13×13×13 k-mesh): 47 s on 16 vCPUs (Intel Xeon).", "Together these used 90 vCPU-minutes."]}}